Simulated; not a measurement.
{"formula": "CdSiAs2", "space_group": "I-42d", "property": "relaxed structure and ground state", "method": {"name": "r²SCAN", "program": "ABINIT 10.8.3", "in_general": "The crystal is relaxed with density functional theory in ABINIT, a plane-wave PAW code, using r²SCAN, a meta-GGA functional, with spin. DFT starts from a learned potential's guess (PET-MAD or PET-OMat) where that lies near the starting structure, and from the starting structure too where the guess goes far. A few collinear magnetic orders are tried wherever a moment survives, and the relaxation keeps the starting symmetry unless such an order lowers it. All this is at 0 K, for perfectly ordered crystals, without zero-point energy, spin–orbit coupling, a Hubbard U or long-range dispersion forces. ABINIT's PAW files are the JTH set, which was made with PBE."}, "structure": {"cell": {"a": 5.926, "c": 10.901}, "sites": [["Cd", "4a", 0, 0, 0], ["Si", "4b", 0, 0, 0.5], ["As", "8d", 0.2909, 0.25, 0.125]], "relaxed_in": "r²SCAN", "starting_structure": "a calculated one from the Materials Project", "before_relaxation": {"space_group": "I-42d", "cell": {"a": 5.915, "c": 10.983}, "sites": [["Cd", "4a", 0, 0, 0], ["Si", "4b", 0, 0, 0.5], ["As", "8d", 0.2907, 0.25, 0.125]]}}, "values": {"volume_Å3_per_atom": 23.92, "density_g_per_cm3": 5.04, "formation_energy_eV_per_atom": -0.204, "band_gap_eV": 1.06, "least_direct_gap_eV": 1.06, "magnetic_order": "none"}, "notes_on_the_results": {"notes": ["Relaxed CdSiAs₂: space group I-42d, 8 atoms in the primitive cell, 23.92 Å³ per atom, 5.04 g/cm³", "Neighbours: Cd has 4 As at 2.65 Å [CdAs₄ tetrahedron, angles 105 to 118°]. Si has 4 As at 2.36 Å [SiAs₄ tetrahedron]. As has 2 Si at 2.36 Å (117° apart) and 2 Cd at 2.65 Å.", "Formation energy: −0.204 eV per atom, from hcp Cd (space group P6_3/mmc), Si (space group Fd-3m) and black As (space group Cmce, not its usual form).", "Magnetism: no moments survive from a start with parallel spins.", "Band gap (r²SCAN): 1.06 eV, direct, at Γ."]}, "run_times": {"this_calculation": ["ABINIT, r²SCAN single point, 2 runs (8 atoms): 1.7 min (5×5×5 k-mesh) and 1.8 min (3×3×3 k-mesh, spin-polarised, light settings) on 16 vCPUs (Intel Xeon).", "The learned potential PET-OMat, finite-difference Hessian to precondition DFT's relaxation (8 atoms): 9 s on 4 vCPUs (AMD EPYC).", "ABINIT, r²SCAN relaxation (8 atoms, 3×3×3 k-mesh, 3 steps): 3.1 min on 16 vCPUs (Intel Xeon).", "ABINIT, r²SCAN single point with band energies (8 atoms, 75 k-points, bands at 63 k-points): 9.3 min on 16 vCPUs (Intel Xeon).", "Together these used 4.3 vCPU-hours."]}}